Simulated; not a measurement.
{"formula": "Cu2CdSiTe2S2", "space_group": "Fmm2", "property": "point defect", "of": {"defect": "Si vacancy"}, "method": {"name": "r²SCAN supercell at one k-point, searched from several starting structures in PBEsol, corrected for its size, and set against HSE06's band edges", "program": "VASP 6.6.1, with our DFT code for the band edges and the permittivity, and pydefect 0.10.1 for the correction"}, "notes": ["Charges from +2 to −4 were calculated, in a supercell of 48 atoms whose images lie 10.7 Å apart. There, at one mean-value k-point, away from Γ, VASP relaxed 32 defect structures with PBEsol, and then, with r²SCAN, the best at each charge that the defect held. A relaxation stops, often at its first step in the second functional, once it is predicted to gain under 4 meV more in the first or 8 meV in the second, and that gain is counted. One that runs out of steps may have up to 50 meV left. The size correction (after Kumagai and Oba) uses a static permittivity of 10.9 to 12.3 by axis.", "The remaining notes are on the crystal's structure and ground state.", "r²SCAN puts Cu's and Ag's filled d levels too high, so such a compound's gap is typically 0.6 to 1.1 eV too narrow, and can close."], "caution": "Some of these results are doubtful; see the notes after them.", "structure": {"cell": {"a": 8.194, "b": 8.265, "c": 11.006}, "sites": [["Cu", "8b", 0.25, 0.25, 0], ["Cd", "4a", 0, 0, 0.2079], ["Si", "4a", 0, 0, 0.7114], ["Te", "8c", 0, 0.231, 0.859], ["S", "8d", 0.2143, 0, 0.5947]], "relaxed_in": "r²SCAN", "starting_structure": "a calculated one from the Open Quantum Materials Database"}, "values": {"host_band_gap_eV": 1.17, "stable_charges": [2, 1, -2], "further_charges_may_be_stable": true, "transition_levels": [{"charges": "+2/+1", "above_valence_band_eV": 0.22, "below_conduction_band_eV": 0.95}, {"charges": "+1/-2", "above_valence_band_eV": null, "below_conduction_band_eV": null}], "formation_energy_with_fermi_level_at_valence_band_top_eV": {"+2": 2.19, "+1": 2.41, "0": 2.78, "-2": null, "-3": 4.75, "-4": 6.62}, "formation_energy_with_fermi_level_in_mid_gap_eV": null, "growth_for_these_energies": {"favours_the_defect": "most", "chemical_potentials_from_elements_at_0_K_eV": {"Si": -0.28}, "in_equilibrium_with": ["the phases into which the crystal would decompose, in its place", "solid Cu₄Si from our own calculations", "solid SiS₂ from the Materials Project", "solid Cu₅Si₂S₇ (structure by analogy)"]}, "unpaired_electrons": {"+2": 0, "+1": 1, "-2": 0}, "capture_of_a_carrier": {"charge_before": 1, "captures": "electron", "zero_phonon_line_eV": 0.8, "relaxation_energy_eV": 0.49, "mean_phonon_energy_meV": 13, "huang_rhys_factor": null, "classical_barrier_to_nonradiative_capture_eV": 0.05, "emission_peak_if_radiative_eV": null, "emission_width_at_300_K_eV": null}}, "ground_state": {"method": "r²SCAN", "program": "our DFT code", "energy_above_hull_meV_per_atom": 77, "magnetic_order": "none"}, "notes_on_the_results": {"notes": ["Aligned by the mean electrostatic potential, HSE06's valence-band top lies 0.47 eV below r²SCAN's, and its conduction-band bottom 0.06 eV above r²SCAN's, whose gap is 0.64 eV with the supercell's settings. These values leave out spin–orbit coupling, which narrows the ground state's gap by 0.02 eV. Unless it is said below, a deep level stays put while those edges move, so its depth changes by that edge's shift.", "The level (+1/−2) isn't settled: at a charge of −1, not every starting structure settled in the search for a distortion that traps its hole. The charge of +1 may not be stable at all, since the state at a charge of −1 may lie lower. It isn't clear whether one of its orbitals shifts with a band edge from r²SCAN to HSE06, which leaves its formation energy unsettled.", "At a charge of −2, its 2 nearest S (at first 2.18 Å away) move about 0.1 Å outwards, and its 2 nearest Te (at first 2.51 Å away) move about 0.2 Å inwards, and two Te have formed a bond of 3.03 Å. At a charge of +1, with one unpaired electron and 61% of the atoms' spin on one S and one Te, one Te atom nearby moves 1.9 Å towards the site, and then has 1 S at 2.44 Å and 1 Te at 2.75 Å. At a charge of +2, one Te atom nearby moves 2.0 Å, into the empty site, and then has 2 S at 2.48 to 2.54 Å and 1 Te at 2.79 Å.", "At a charge of 0 it or the atoms near it can rearrange, but the best such structure that was found misses being stable by 0.03 eV where it comes nearest: one Te atom nearby moves 2.6 Å, into the empty site, and then has 2 S at 2.60 to 2.63 Å, 1 Te at 2.91 Å and 1 Cd at 3.10 Å.", "These energies put the crystal 77 meV per atom above its competing phases of other formulas, so it is taken as level with them, which narrows the chemical potentials' range or fixes them.", "At a charge of +1 the defect can capture an electron from the conduction-band bottom, which frees 0.80 eV. The atoms then move, by 19.1 amu^½ Å in mass-weighted distance, and give 0.49 eV to phonons, so the emission peaks at 0.32 eV. Of that relaxation, 0.05 eV is the correction for the cell's size, mostly for the ions' polarisation beyond it. The motion and its forces are only those within the cell. By the forces that set off that motion, the phonons' mean energy is 13 meV, and so the Huang–Rhys factor is 38. That makes the band 0.19 eV wide at half its height in the cold, and 0.38 eV at 300 K. The two states' parabolas cross 0.05 eV up, which is the classical barrier to capture without light. Any error in HSE06's gap passes into these energies. This capture is at the level (+1/0), 0.36 eV above the valence-band top and 0.80 eV below the conduction-band bottom. That isn't among the levels above, since the state at a charge of 0 misses being stable by 0.03 eV where it comes nearest. In that state, one Te atom nearby moves 2.6 Å, into the empty site, and then has 2 S at 2.60 to 2.63 Å, 1 Te at 2.91 Å and 1 Cd at 3.10 Å. Stiff modes rule the phonons' mean energy, and far softer ones the atoms' motion, so that Huang–Rhys factor can't be trusted. By these energies so much of what the capture frees goes to phonons that it would hardly give light, so its peak and width are only for information. In our tests in GaN, this method's emission peaks were 0.15 to 0.9 eV too low.", "At a charge of −2 or above, the vacancy's holes can bond the anions around it in many ways. So further starting structures brought those anions together, or moved one towards the empty site. The most promising new structures, if any, were also relaxed in r²SCAN, and count where it finds them clearly lower. A still lower one isn't ruled out. That near the valence-band top, and at so high a charge, (+2/+1) may not lie in the gap at all, given the error of the correction for the cell's size. Not every starting structure settled in the search for a distortion that traps a hole at a charge of −2, so a lower state at a charge of −1 may have been missed.", "These further numbers aren't settled. By r²SCAN's own states, at +2, +1, 0, −1, −2, −3 and −4, (−1/−2) lies 0.32 eV inside the valence band, and (+1/−2) lies 0.34 eV above the valence-band top.", "A charge of −1 may be stable too, since there is only a bound on its energy.", "These numbers aren't settled, and are only for information. With the Fermi level at the valence-band top, the formation energy came out at 3.43 eV at a charge of −2. Counted from the valence-band top, the runs put the level (+1/−2) at 0.34 eV. In mid-gap the formation energy came out at 2.26 eV.", "No growth is in equilibrium with so unstable a crystal. Its own atoms' chemical potentials are on average 0.08 eV higher than those that are used, and one element's may be many times that, which would shift the formation energies, but not the levels.", "The size correction reaches 3.2 eV, so the energy at a charge of −3 and −4 is less sure. The level (+2/+1) lies inside r²SCAN's own valence band, and would leave the gap if it moved with that edge to HSE06's. At a charge of +2 it has in effect become Te on Si's site beside a vacancy of Te. No barrier to that change was calculated, so a plain vacancy may persist, with other levels. Only the nearest neighbours are listed, so longer bonds may be left out."], "on_the_method": {"known_error": "This sort of defect wasn't checked systematically, but donors' levels deeper than 0.1 eV were 0.4 eV from measured ones on average, and anion vacancies' 0.6 eV; formation energies were 0.5 eV off for Schottky and Frenkel pairs, nearly all in halides, and a like calculation of neutral oxygen vacancies was 0.8 eV off."}}, "run_times": {"this_property": ["Our DFT code, r²SCAN single point (8 atoms, 4×4×4 k-mesh): 12 s on 4 vCPUs (AMD EPYC).", "Our DFT code, HSE06 single point with band energies (8 atoms, 75 k-points, bands at 1 k-point): 56 s on 16 vCPUs (AMD EPYC).", "Our DFT code, r²SCAN single point with band energies (8 atoms, 5×5×5 k-mesh, bands at 4 k-points): 17 s on 4 vCPUs (AMD EPYC).", "Our DFT code, r²SCAN DFPT Γ-point phonons, permittivity and Born charges with their ground state (8 atoms, 200 k-points, further k-points of its own for the field's response): 84 s on 16 vCPUs (AMD EPYC).", "pydefect, finite-size charge corrections, 30 runs: 2 to 3 s each on 4 vCPUs, summing to 62 s.", "Its runs, timed or not, include those on the perfect crystal, and any on an element, but not those behind its hull of competing phases."]}}